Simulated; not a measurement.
{"formula": "Co2AlSi", "space_group": "Fm-3m", "property": "surface energy and work function", "of": {"face": "(1 1 1)", "terminations": ["Al, with Co at 0.80 Å beneath it as cut", "Co, with Si at 0.80 Å beneath it as cut"]}, "method": {"name": "r²SCAN on a slab", "program": "dft", "known_error": "In our r²SCAN tests on four faces of Fe and Ni, work functions were 0.25 to 1.0 eV too low, and Fe's mean surface energy matched measurement; other magnets' are untested."}, "notes": ["The slab was started in the crystal's magnetic order, and no other was tried at the face.", "The surface stress is rough: in our test on one face of a metal, it went from 0.8 to 1.9 N/m with the mesh and the thickness.", "The moments are sizes, for each element's outermost atoms, however deep those lie. Each is within a sphere whose radius is about 0.4 of its atom's shortest bond, so a change in that bond at the face changes the value by that alone.", "The cut breaks 29.8 Co–Al (2.41 Å), 22.3 Al–Si (2.78 Å), 22.3 Co–Co (2.78 Å) and 14.9 Co–Si (2.41 Å) bonds per nm², for the two new faces together.", "The slab's two sides differ, so its energy and stress are their means, and any pair of numbers is in the order of the terminations.", "The slab is bare and stoichiometric. A learned potential (PET-OMat) chose its cut and starting positions, from which r²SCAN relaxed it, with its middle held. A reconstruction may have been missed, and no other thickness was tried.", "The remaining notes are on the crystal's structure and ground state.", "r²SCAN can give a metal moments that are too large, or that the real one lacks, and can choose the wrong order."], "structure": {"cell": {"a": 5.57}, "sites": [["Co", "8c", 0.25, 0.25, 0.25], ["Al", "4a", 0, 0, 0], ["Si", "4b", 0.5, 0.5, 0.5]], "relaxed_in": "r²SCAN", "starting_structure": "a calculated one from the Alexandria database", "slab": {"atoms": 16, "thickness_A": 12.9, "surface_cell": {"a": 3.94, "b": 3.94, "gamma": 120.0}}}, "values": {"mean_surface_energy_J_per_m2": 2.41, "work_function_eV": [4.38, 4.05], "mean_tensile_surface_stress_averaged_over_directions_N_per_m": 4.1, "outer_atoms_move_out_from_slab_middle_A": [{"Al": 0.03}, {"Co": -0.16}], "moment_within_spheres_of_topmost_atoms_μB": [{"Co": 0.07}, {"Co": 1.12}], "their_moment_within_spheres_in_the_crystal_μB": [{"Co": 0.74}, {"Co": 0.74}]}, "ground_state": {"method": "r²SCAN", "program": "dft", "energy_above_hull_meV_per_atom": 0, "magnetic_order": "ferromagnetic"}, "notes_on_the_results": {"notes": ["Another cut of this face gives 2.31 J/m², as the mean of its two sides."]}, "run_times": {"this_property": ["The learned potential PET-OMat, first guess at the structure, which DFT may not use (4 atoms): 10 s on 4 vCPUs (Intel Xeon).", "The learned potential PET-OMat, screening and relaxations of candidate slabs, 3 runs (at most 96 atoms): from 19 s (1 face) to 64 s (7 faces) on 16 vCPUs, summing to 1.9 min.", "r²SCAN relaxation in a fixed cell (24 atoms, 70 k-points, spin-polarised, cell with vacuum, 5 steps): 85 s on 4 vCPUs (AMD EPYC 9R45).", "r²SCAN single point, 2 runs (spin-polarised): 2.4 min (4 atoms, 4,620 k-points) and 4.0 min (24 atoms, 140 k-points, cell with vacuum) on 4 vCPUs (Intel Xeon).", "r²SCAN relaxation in a fixed cell, 3 runs (spin-polarised, cell with vacuum): from 18 s (16 atoms, 100 k-points, 5 steps) to 6.8 min (32 atoms, 60 k-points, 12 steps) on 16 vCPUs, summing to 8.2 min.", "r²SCAN single point, 4 runs (spin-polarised): from 19 s (16 atoms, 196 k-points, cell with vacuum) to 2.4 min (32 atoms, 112 k-points, cell with vacuum) on 16 vCPUs (AMD EPYC), summing to 4.9 min.", "r²SCAN single point, 2 runs (spin-polarised): 59 s (4 atoms, 4,116 k-points) and 88 s (8 atoms, 2,352 k-points) on 4 vCPUs (AMD EPYC).", "Together these used 4.7 vCPU-hours.", "These runs were for 4 cuts of its faces together."]}}